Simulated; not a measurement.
{"formula": "Rb4Np3O10", "space_group": "I4/mmm", "property": "relaxed structure and formation energy", "method": {"name": "r²SCAN+U (U = 1 eV on Np)", "program": "dft", "known_error": "On 18 oxides and halides of Np and Pu in our tests, each left out of the fit of its elements' energies, it missed measured formation enthalpies by 0.04 eV per atom on average, but, partly against estimated enthalpies, it put some halides 0.05 to 0.27 too low."}, "notes": ["A learned potential took the relaxation's first steps, and DFT finished it. No distortion of lower symmetry was looked for, except any that an order of spins or orbitals brings, so the crystal may be unstable against one.", "The values with spin–orbit coupling rest on a further run, with no atom moved and the spins started along c. All the others leave it out.", "The hull is built from a list of measured and predicted phases of these elements, in the same method. Most of those were relaxed by a learned potential and then loosely by DFT, which in a few left the potential's cell as it was.", "The energies of the metals with a U, and of O₂, F₂ and Cl₂, each have a shift that is fitted to measured formation enthalpies.", "The states at the Fermi level are averaged over about 0.1 eV.", "A label such as Rb1 counts that element's sites, in the structure's order.", "The formation energy is relative to bcc Rb, Np's fitted energy and O₂'s fitted energy.", "Our list of phases has no other structure of this formula, so none was compared.", "The moments on neptunium are the spins alone, without the orbital moment, which opposes the spin and is usually as large or larger. The real moments on neptunium, and their order, may be quite different, or they may vanish.", "Neptunium has no stable isotope, so this crystal is radioactive.", "The formation energy isn't corrected for spin–orbit coupling.", "r²SCAN+U can choose the wrong magnetic order, or give one to a crystal that really has none."], "caution": "Some of these results are doubtful; see the notes after them.", "structure": {"cell": {"a": 4.335, "c": 31.284}, "sites": [["Rb", "4e", 0, 0, 0.2934], ["Rb", "4e", 0, 0, 0.4304], ["Np", "2a", 0, 0, 0], ["Np", "4e", 0, 0, 0.139], ["O", "4c", 0, 0.5, 0], ["O", "4e", 0, 0, 0.0763], ["O", "4e", 0, 0, 0.2], ["O", "8g", 0, 0.5, 0.1394]], "relaxed_in": "r²SCAN+U (U = 1 eV on Np)", "before_relaxation": {"source": "a calculated one from the Alexandria database", "space_group": "I4/mmm", "cell": {"a": 4.336, "c": 31.559}, "sites": [["Rb", "4e", 0, 0, 0.2933], ["Rb", "4e", 0, 0, 0.4308], ["Np", "2a", 0, 0, 0], ["Np", "4e", 0, 0, 0.1369], ["O", "4c", 0, 0.5, 0], ["O", "4e", 0, 0, 0.0706], ["O", "4e", 0, 0, 0.1988], ["O", "8g", 0, 0.5, 0.1369]]}}, "values": {"formation_energy_eV_per_atom": -2.794, "energy_above_hull_meV_per_atom": 39, "band_gap_eV": 0.0, "states_at_fermi_level_per_eV_per_atom": 0.09, "unenhanced_sommerfeld_coefficient_mJ_per_K2_per_mol_of_atoms": 0.21, "density_g_per_cm3": 6.85, "volume_Å3_per_atom": 17.29, "magnetic_order": "ferromagnetic", "kind_of_order_is_decided_in_this_method": false, "net_moment_μB_per_formula_unit": 5.0, "band_gap_with_spin_orbit_eV": 0.0, "states_at_fermi_level_with_spin_orbit_per_eV_per_atom": 0.1, "dimensions_of_bonding": 3, "is_polar": false, "nearest_neighbours_Å": {"Np–O": 1.91, "Rb–O": 2.92}, "neighbours": {"Rb1": "9 O (1 at 2.92, 4 at 3.02 and 4 at 3.07 Å)", "Rb2": "12 O (8 at 3.07 and 4 at 3.08 Å) [RbO₁₂ cuboctahedron]", "Np1": "6 O (4 at 2.17 and 2 at 2.39 Å) [NpO₆ octahedron, uneven bonds]", "Np2": "6 O (1 at 1.91, 1 at 1.96 and 4 at 2.17 Å) [NpO₆ octahedron, uneven bonds]", "O1 and O4": "2 Np at 2.17 Å (179 to 180° apart) and 4 Rb at 3.02 to 3.08 Å", "O2": "2 Np at 1.96 and 2.39 Å (180° apart) and 4 Rb at 3.07 Å", "O3": "1 Np at 1.91 Å and 5 Rb (1 at 2.92 and 4 at 3.07 Å)"}, "shortest_distances_of_other_pairs_Å": {"Rb–Np": 3.72}, "lowest_mixture_of_other_formulas": [{"formula": "Rb2NpO4", "space_group": "I4/mmm", "share_of_atoms": 0.824, "formation_energy_eV_per_atom": -2.655, "structure_is_from": "the Materials Project"}, {"formula": "NpO2", "space_group": "Fm-3m", "share_of_atoms": 0.176, "formation_energy_eV_per_atom": -3.662, "structure_is_from": "the Materials Project"}], "energy_above_that_mixture_meV_per_atom": 39}, "notes_on_the_results": {"notes": ["Through its 6 O, Np1 shares corners with 6 Np (Np–O–Np 180°). Through its 6 O, Np2 shares corners with 5 Np (Np–O–Np 179 to 180°). That count leaves out Rb.", "The magnetic order is undecided, since the lowest states are too close to rank with confidence.", "Occupations of the f shells' natural orbitals, out of 1 for each spin, with U = 1 eV on Np: Np1, majority 0.99 × 2, 0.86, 0.19 × 2, 0.10, 0.00 and minority 0.15 × 2, 0.08, 0.05, 0.03 × 2, 0.00; Np2, majority 1.00, 0.48, 0.36, 0.28, 0.17, 0.14, 0.11 and minority 0.38, 0.21 × 2, 0.13 × 2, 0.10, 0.00. These 5f orbitals are found without spin–orbit coupling, which would mix them, so the real states are combinations of them.", "The electrons with a U may settle in several states, and this is the lowest that a search found in this cell.", "It has no gap, as the valence and conduction bands overlap, by at least 0.62 eV.", "With spin–orbit coupling it has no gap, as the valence and conduction bands, of both spins together, overlap by at least 0.75 eV. Without it there is none, as they overlap by at least 0.62 eV. The two overlaps come from different k-points, so a change in them needn't all be the coupling's.", "The crystal comes out as a metal with its U, which suits insulators: a U favours moments, and an order of charges or orbitals that would open a gap can be missed."]}, "run_times": {"relaxation_and_ground_state": ["The learned potential PET-OMat, first guess at the structure, which DFT may not use (17 atoms): 8 s on 4 vCPUs (Intel Xeon).", "r²SCAN+U single point, 9 runs (17 atoms): from 39 s (18 k-points, spin-polarised, light settings) to 12 min (49 k-points, spin-polarised) on 4 vCPUs (Intel Xeon), summing to 34 min.", "r²SCAN+U single point, 17 runs (spin-polarised): from 60 s (17 atoms, 75 k-points, light settings) to 7.4 min (34 atoms, 36 k-points, light settings) on 16 vCPUs (Intel Xeon), summing to 52 min.", "r²SCAN+U search for the lowest filling of the orbitals, 2 runs (17 atoms, spin-polarised, light settings): 68 s (15 k-points) and 26 min (25 k-points) on 4 vCPUs (Intel Xeon).", "r²SCAN+U relaxation, 6 runs (spin-polarised): from 4.2 min (34 atoms, 144 k-points, 2 steps) to 16 min (34 atoms, 60 k-points, 9 steps) on 16 vCPUs, summing to 52 min.", "r²SCAN+U relaxation (17 atoms, 144 k-points, spin-polarised, 6 steps): 11 min on 32 vCPUs (Intel Xeon).", "r²SCAN+U relaxation, with its SCF unconverged (17 atoms, 144 k-points, spin-polarised): 4.3 min on 16 vCPUs (AMD EPYC).", "r²SCAN+U single point with band energies, 3 runs (17 atoms, 336 k-points, spin-polarised): from 87 s (bands at 21 k-points) to 3.2 min (bands at 219 k-points) on 16 vCPUs (Intel Xeon), summing to 7.2 min.", "r²SCAN+U single point with density of states (17 atoms, 75 k-points, 600-point k-mesh for the density of states, spin-polarised): 77 s on 16 vCPUs (Intel Xeon).", "r²SCAN+U+SOC single point with density of states (17 atoms, 75 k-points, 600-point k-mesh for the density of states): 17 min on 16 vCPUs (Intel Xeon).", "r²SCAN+U+SOC single point with band energies (17 atoms, 75 k-points, bands at 12 k-points): 2.2 min on 16 vCPUs (AMD EPYC).", "Together these used 46 vCPU-hours."]}}